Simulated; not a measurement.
{"formula": "Ba3Zn2Sb4", "space_group": "C2/m", "property": "Bader charges", "method": {"name": "r²SCAN+rVV10, with Bader's analysis of the density", "program": "our DFT code", "known_error": "In our tests on over 100 crystals, our DFT code's and VASP's mean charges of an element differed by 0.01 e in the median, and by about 0.3 e at most, in perchlorates, where our DFT code's match a calculation with all the electrons."}, "notes": ["Sites are numbered by element in the order of the structure's list, and are given only where an element's atoms differ by 0.05 e or more.", "A Bader charge is not an oxidation state: in a salt it's usually smaller, and in an alloy it also counts how the atoms share the space.", "Our own script averages the atoms' charges, and gives any maximum of the density on a bond between two like atoms of a non-metal or metalloid to those atoms.", "Electrons between the atoms, as in an electride, count as an atom's unless the density has a maximum there.", "The values leave out spin–orbit coupling."], "caution": "The crystal's structure or ground state is in some doubt; see the notes after the results.", "values": {"mean_charges_e": {"Ba": 1.29, "Zn": 0.21, "Sb": -1.07}, "charges_of_unlike_sites_e": {"Ba1": 1.25, "Ba2": 1.31, "Sb1": -1.13, "Sb2": -1.02}, "mean_basin_volumes_Å3": {"Ba": 29.0, "Zn": 18.9, "Sb": 43.2}}, "structure": {"cell": {"a": 17.785, "b": 4.752, "c": 7.654, "beta": 113.07}, "sites": [["Ba", "2a", 0, 0, 0], ["Ba", "4i", 0.1446, 0, 0.5957], ["Zn", "4i", 0.3314, 0, 0.0394], ["Sb", "4i", 0.2062, 0, 0.1688], ["Sb", "4i", 0.4914, 0, 0.3095]], "relaxed_in": "r²SCAN+rVV10", "starting_structure": "a calculated one, made by putting other elements into a structure from the Materials Project or the Crystallography Open Database and relaxing it with the learned potential PET-OMat"}, "ground_state": {"method": "r²SCAN+rVV10", "program": "our DFT code", "energy_above_hull_meV_per_atom": 10, "magnetic_order": "none"}, "notes_on_the_results": {"notes": ["The remaining notes are on the crystal's structure and ground state.", "The ground state's bands, in r²SCAN+rVV10, touch or overlap only slightly, and that functional can close a real gap."]}, "run_times": {"this_property": ["Our DFT code, r²SCAN+rVV10 single point with Bader charges (9 atoms, 405 k-points): 19 s on 16 vCPUs (AMD EPYC)."]}}